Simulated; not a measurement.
{"formula": "As2Te", "space_group": "P-3m1", "property": "orbital make-up of the electronic states", "method": {"name": "r²SCAN+rVV10, with Löwdin's projections of the states", "program": "our DFT code", "known_error": "In our tests on 61 crystals, our DFT code and VASP agreed within 0.05 eV on a centre and 1 point on a share nine times in ten, but another choice of orbitals often changes a share by 10 to 60% of itself, and typically moves a centre by 0.1 eV, or by 0.3 for an early metal's d and 0.7 for a metal's p."}, "notes": ["Our DFT code projects the states on free atoms' orbitals, made orthogonal by Löwdin's method, and our own script averages over energy, so counts and shares are approximate.", "A shell's centre is the mean energy of the middle 80% of its filled states, over all its element's atoms, and its marks are the means around their 10% and 90% points. Its count includes its share of the bonds, so a formally empty shell has one too.", "Energies are from the Fermi level, and states are counted down to −17 eV. A shell may have gaps between its marks, so its centre is a mean and needn't be a level. Weight in a distant band can pull a mark far out, and the centre too.", "Densities of states are of both spins, and are converged to about 5%, except beside narrow peaks and in dips. Those at the Fermi level are averaged over about 0.1 eV, so beside a steep edge they take in its tail.", "The rest of the states lies in shells that aren't named, such as most elements' outer s, or in no orbital, as between the atoms.", "These states are calculated without spin–orbit coupling, which would split Te 5p."], "values": {"filled_shells": {"As 4s": {"electrons_per_atom": 1.8, "centre_eV": -11.24, "lower_mark_eV": -14.2, "upper_mark_eV": -4.5}, "As 4p": {"electrons_per_atom": 3.1, "centre_eV": -4.27, "lower_mark_eV": -9.7, "upper_mark_eV": -1.8}, "Te 5s": {"electrons_per_atom": 1.9, "centre_eV": -11.76, "lower_mark_eV": -14.1, "upper_mark_eV": -6.9}, "Te 5p": {"electrons_per_atom": 4.0, "centre_eV": -3.49, "lower_mark_eV": -7.7, "upper_mark_eV": -1.1}}, "states_at_the_fermi_level_per_eV_per_atom": 0.055, "mean_states_per_eV_per_atom_in_ranges_from_the_fermi_level": {"−1.5 to 0 eV": 0.32, "−0.3 to 0 eV": 0.052, "0 to 0.3 eV": 0.19, "0 to 1.5 eV": 0.57}, "shares_at_the_fermi_level_percent": {"As 4p": 63, "Te 5p": 19, "As 4s": 9, "Te 5s": 5, "the rest": 4}, "states_at_the_fermi_level_per_eV_per_atom_of_its_element": {"As 4s": 0.008, "As 4p": 0.052, "Te 5s": 0.008, "Te 5p": 0.031}}, "structure": {"cell": {"a": 3.925, "c": 16.829}, "sites": [["As", "2c", 0, 0, 0.3639], ["As", "2d", "1/3", "2/3", 0.1129], ["As", "2d", "1/3", "2/3", 0.4371], ["Te", "1a", 0, 0, 0], ["Te", "2d", "1/3", "2/3", 0.7901]], "relaxed_in": "r²SCAN+rVV10", "starting_structure": "a calculated one from the Alexandria database"}, "ground_state": {"method": "r²SCAN+rVV10", "program": "our DFT code", "energy_above_hull_meV_per_atom": 51, "magnetic_order": "none"}, "notes_on_the_results": {"notes": ["Within 1.5 eV of the Fermi level the density of states, per eV and atom and averaged over about 0.1 eV, is highest (0.93) at +0.95 eV. It stays above half of that from +0.28 to +1.43 eV. Within 1.5 eV of the Fermi level it is lowest (0.031) at −0.05 eV."]}, "run_times": {"this_property": ["Our DFT code, r²SCAN+rVV10 single point with density of states (9 atoms, 363 k-points, 1,444-point k-mesh for the density of states): 17 s on 16 vCPUs (AMD EPYC)."]}}